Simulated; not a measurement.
{"formula": "Bi(CO3)F", "space_group": "P-62m", "property": "refractive index and optical absorption", "method": {"name": "r²SCAN by independent particles, moved to HSE06's gap, without excitons, local fields, phonons or spin–orbit coupling", "program": "dft", "known_error": "In our tests on 54 crystals with direct gaps over 1.2 eV, it missed the refractive index measured below the gap by 3% on average, while Abbe numbers were about a quarter too high, and absorption near the edge was often only half the measured."}, "notes": ["Local fields, which are strong in a molecule or a molecular ion, would lower the index most along its bonds, and can halve the birefringence, though they hardly changed a carbonate's. If p, d or f levels of Bi form a band edge, spin–orbit coupling mixes them, which can brighten a weak or forbidden transition, though not one that parity forbids, and can shrink the spread between polarisations.", "The onsets share the error of HSE06's gap. In our tests on 56 compounds of Tl, Pb or Bi, HSE06 without spin–orbit coupling missed the measured gap by 0.5 eV on average, and was usually too wide.", "The remaining notes are on the crystal's structure and ground state.", "With spin–orbit coupling a gap in r²SCAN is usually too narrow, so it needn't be nearer the real one than the gap without."], "caution": "Some of these results are doubtful; see the notes after them.", "structure": {"cell": {"a": 7.118, "c": 4.836}, "sites": [["Bi", "3f", 0.3235, 0, 0], ["C", "3g", 0.6077, 0, 0.5], ["O", "3g", 0.4258, 0, 0.5], ["O", "6i", 0.6931, 0, 0.2677], ["F", "1a", 0, 0, 0], ["F", "2c", "1/3", "2/3", 0]], "relaxed_in": "r²SCAN", "starting_structure": "a guess, made by putting other elements into another crystal's structure, and relaxing or resizing it with learned potentials"}, "values": {"refractive_index_at_long_wavelengths": 1.98, "electronic_permittivity": 3.93, "refractive_index_at_589_nm": 2.03, "refractive_index_at_589_nm_by_polarisation": {"across c": 1.96, "along c": 2.16}, "birefringence_at_long_wavelengths": 0.178, "birefringence_at_589_nm": 0.201, "abbe_number": 32, "onset_of_direct_absorption_at_1_per_μm_eV": 5.58, "onset_above_band_gap_eV": 0.69, "onset_of_direct_absorption_at_10_per_μm_eV": 5.75, "direct_absorption_at_589_nm_per_μm": 0, "efficiency_of_an_ideal_solar_cell_0.5_μm_thick_by_direct_absorption_percent": 0.0}, "ground_state": {"method": "r²SCAN", "program": "dft", "energy_above_hull_meV_per_atom": 13, "magnetic_order": "none"}, "notes_on_the_results": {"notes": ["Every transition is moved up by 1.07 eV, which makes the least direct gap 4.90 eV, as in HSE06. That is also its band gap, to within 0.02 eV.", "The transition across r²SCAN's least direct gap, at Γ, is forbidden or nearly so: its Kane energy 2|p|²/m is under 0.01 eV. The first transition at that point whose mean Kane energy is 1 eV or more lies 1.39 eV higher.", "Direct absorption that is under 1 per μm, but can still matter in a thick piece, begins at the least direct gap of 4.90 eV.", "Some polarisation reaches 1 per μm at 5.15 eV, and at 5.68 eV all of them do, a spread of 0.52 eV. By axis, it is first reached at 5.68 eV across c and 5.15 eV along c. In between, the strongest absorption falls back to 1.4 per μm, at 5.56 eV.", "Up to 12 eV, the mean ε₂, smoothed, has peaks of 4.0 at 6.0 eV, 8.7 at 7.3 eV and 6.3 at 8.6 eV.", "Spin–orbit coupling, which is left out, narrows the least direct gap by 0.83 eV, and may move the onsets by as much.", "The remaining notes are on the crystal's structure and ground state.", "Without spin–orbit coupling, a wide gap in r²SCAN of an oxide of Bi is typically within about 10% of the measured edge of absorption."]}, "run_times": {"this_property": ["HSE06 single point with band energies (18 atoms, 36 k-points, bands at 3 k-points): 30 s on 16 vCPUs (AMD EPYC).", "r²SCAN single point with independent-particle optics, 2 runs (18 atoms, 96 k-points): 17 s (1 k-point for the optics, 30 empty bands) and 6.5 min (49 empty bands) on 4 vCPUs (AMD EPYC).", "Together these used 35 vCPU-minutes."]}}